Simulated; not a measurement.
{"formula": "Pd5InSn", "space_group": "P4/mmm", "property": "plasma frequency and Fermi velocity", "method": {"name": "r²SCAN", "program": "The DFT code and BoltzTraP2 26.3.1", "known_error": "In our tests on 28 metals, its plasma frequencies missed the measured ones by 13% in the median and were mostly too high, most of all in the magnets Fe and FeSn, at 1.7 and 2.6 times the measured."}, "notes": ["BoltzTraP2 interpolated the bands from 405 irreducible k-points. The sums over the Fermi surface are at 300 K, without spin–orbit coupling. The plasma frequency is Drude's, unscreened. All electrons are taken to have one mean free path λ, which isn't calculated. Correlations that make electrons heavier are left out."], "structure": {"cell": {"a": 4.065, "c": 7.327}, "sites": [["Pd", "1a", 0, 0, 0], ["Pd", "4i", 0, 0.5, 0.2664], ["In", "1c", 0.5, 0.5, 0], ["Sn", "1b", 0, 0, 0.5]], "relaxed_in": "r²SCAN", "starting_structure": "a calculated one from the Alexandria database"}, "values": {"plasma_frequency_eV": 5.27, "rms_fermi_velocity_1e5_m_per_s": 8.49, "resistivity_times_mean_free_path_1e-16_ohm_m2": 15.7, "lowest_plasma_frequency_eV": 5.07, "highest_plasma_frequency_eV": 5.64, "resistivity_times_mean_free_path_along_best_axis_1e-16_ohm_m2": 13.9, "resistivity_times_mean_free_path_along_worst_axis_1e-16_ohm_m2": 16.8}, "ground_state": {"method": "r²SCAN", "program": "dft", "energy_above_hull_meV_per_atom": 43, "magnetic_order": "none"}, "notes_on_the_results": {"notes": ["The plasma frequency is 5.07 eV in the ab plane and 5.64 along c, with a root mean square of 5.27. On their own k-mesh, these sums have 0.25 states per eV and atom at the Fermi level.", "The resistivity times λ is 16.8 × 10⁻¹⁶ Ω m² in the ab plane and 13.9 along c, with a harmonic mean of 15.7."]}, "run_times": {"this_property": ["r²SCAN single point with band energies, 2 runs (7 atoms, 384 k-points): 18 s (bands at 72 k-points) and 29 s (bands at 168 k-points) on 4 vCPUs (Intel Xeon).", "r²SCAN single point with band energies, 3 runs (7 atoms, 384 k-points): from 10 s (bands at 405 k-points) to 23 s (bands at 320 k-points) on 16 vCPUs (Intel Xeon), summing to 49 s.", "BoltzTraP2, band interpolation and Boltzmann transport, 3 runs (7 atoms, 6 bands): from 15 s (405 irreducible k-points) to 18 s (72 irreducible k-points) on 4 vCPUs (Intel Xeon), summing to 49 s.", "Together these used 19 vCPU-minutes."]}}